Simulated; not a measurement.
{"formula": "Sn5Te7", "space_group": "P-3m1", "property": "band gap", "method": {"name": "HSE06, without phonons or spin–orbit coupling, but for the values that name the coupling", "program": "dft", "known_error": "In our tests HSE06 closed several narrow gaps, of up to 0.3 eV, and an optical one of 0.75 eV. A zero can also be false where the real crystal has a lower symmetry."}, "notes": ["The calculation keeps the crystal's symmetry, so it could miss a gap that needs orbitals or charges to order, or atoms to pair."], "structure": {"cell": {"a": 4.265, "c": 24.149}, "sites": [["Sn", "1a", 0, 0, 0], ["Sn", "2d", "1/3", "2/3", 0.1615], ["Sn", "2d", "1/3", "2/3", 0.42], ["Te", "1b", 0, 0, 0.5], ["Te", "2c", 0, 0, 0.2293], ["Te", "2d", "1/3", "2/3", 0.6482], ["Te", "2d", "1/3", "2/3", 0.9241]], "relaxed_in": "r²SCAN+rVV10", "starting_structure": "a guess, made by putting other elements into another crystal's structure, and relaxing or resizing it with learned potentials"}, "values": {"band_gap_eV": 0.0, "band_gap_with_spin_orbit_eV": 0.0}, "ground_state": {"method": "r²SCAN+rVV10", "program": "dft", "energy_above_hull_meV_per_atom": 0, "band_gap_eV": 0.0, "band_gap_with_spin_orbit_eV": 0.0, "magnetic_order": "none"}, "notes_on_the_results": {"notes": ["When HSE06 is made self-consistent with spin–orbit coupling, there is still no gap."]}, "run_times": {"this_property": ["HSE06 single point with band energies (12 atoms, 98 k-points, bands at 9 k-points): 9.5 min on 16 vCPUs (AMD EPYC).", "r²SCAN+SOC single point with band energies (12 atoms, 144 k-points, with a search for the band edges over many further k-points): 67 s on 16 vCPUs (AMD EPYC).", "HSE06+SOC single point with band energies (12 atoms, 98 k-points, bands at 4 k-points): 2.5 h on 16 vCPUs (AMD EPYC).", "r²SCAN single point, 2 runs (12 atoms): 11 s (27 k-points) and 29 s (288 k-points) on 4 vCPUs (AMD EPYC).", "r²SCAN single point with band energies (12 atoms, 144 k-points, bands at 100 k-points): 12 s on 16 vCPUs (AMD EPYC).", "Together these used 43 vCPU-hours."]}}